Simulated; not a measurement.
{"formula": "AgTe2", "space_group": "Pa-3", "property": "relaxed structure and formation energy", "method": {"name": "r²SCAN+rVV10", "program": "dft", "known_error": "On compounds with a large volume per atom in our tests, it missed measured formation enthalpies by 0.06 eV per atom and volumes by 1.7% on average. Its competing phases and elements may have used any of our builds. Put on one zero, their energies agreed within 0.13 meV per atom in nine of ten, but about one magnetic run in fifty ended in another state."}, "notes": ["A learned potential took the relaxation's first steps, and DFT finished it. No distortion of lower symmetry was looked for, except any that an order of spins or orbitals brings, so the crystal may be unstable against one.", "The values with spin–orbit coupling rest on a further run, with no atom moved. All the others leave it out.", "The hull is built from a list of measured and predicted phases of these elements, in the same method. Most of those were relaxed by a learned potential and then loosely by DFT, which in a few left the potential's cell as it was.", "In our tests the cohesive energies of 22 transition metals missed by 0.4 eV per atom on average, and a compound carries its elements' errors in proportion.", "The states at the Fermi level are averaged over about 0.1 eV.", "The formation energy is relative to fcc Ag and trigonal Te."], "structure": {"cell": {"a": 6.96}, "sites": [["Ag", "4a", 0, 0, 0], ["Te", "8c", 0.3872, 0.3872, 0.3872]], "relaxed_in": "r²SCAN+rVV10", "before_relaxation": {"source": "a calculated one, made by putting other elements into a structure from the Materials Project or the Crystallography Open Database and relaxing it with the learned potential PET-OMat", "space_group": "Pa-3", "cell": {"a": 7.041}, "sites": [["Ag", "4a", 0, 0, 0], ["Te", "8c", 0.3868, 0.3868, 0.3868]]}}, "values": {"formation_energy_eV_per_atom": -0.031, "energy_above_hull_meV_per_atom": 10, "cohesive_energy_eV_per_atom": 2.76, "band_gap_eV": 0.0, "states_at_fermi_level_per_eV_per_atom": 0.59, "unenhanced_sommerfeld_coefficient_mJ_per_K2_per_mol_of_atoms": 1.38, "density_g_per_cm3": 7.15, "volume_Å3_per_atom": 28.09, "magnetic_order": "none", "formation_energy_with_spin_orbit_eV_per_atom": -0.032, "band_gap_with_spin_orbit_eV": 0.0, "states_at_fermi_level_with_spin_orbit_per_eV_per_atom": 0.61, "dimensions_of_bonding": 3, "is_polar": false, "nearest_neighbours_Å": {"Te–Te": 2.72, "Ag–Te": 2.91}, "neighbours": {"Ag": "6 Te at 2.91 Å [AgTe₆ octahedron, angles 86 to 94°]", "Te": "1 Te at 2.72 Å and 3 Ag at 2.91 Å"}, "lowest_mixture_of_other_formulas": [{"formula": "Ag2Te", "space_group": "P2_1/c", "share_of_atoms": 0.5, "formation_energy_eV_per_atom": -0.081, "structure_is_from": "the Materials Project"}, {"formula": "Te", "share_of_atoms": 0.5}], "energy_above_that_mixture_meV_per_atom": 10}, "notes_on_the_results": {"notes": ["Through its 6 Te, Ag shares corners with 12 Ag (Ag–Te–Ag 115°).", "Only estimates put some other structures of this formula higher, so one may still be lower. They rest partly on a stored DFT result in the DFT code's r²SCAN, shifted by a fit to the scale of the DFT code's r²SCAN+rVV10, and partly on a structure that a learned potential relaxed, and DFT didn't. The nearest are in space groups Pma2 and P2/c, and are estimated to lie about 15 and 25 meV per atom higher.", "The relaxed crystal is itself among the listed phases, one built by analogy with a form of CuTe₂.", "No lower state came from starting with parallel or opposed spins. The relaxation ended with a net 0.31 μB in its cell of 12 atoms, which counts as only a trace, so the final run had no spin."]}, "run_times": {"relaxation_and_ground_state": ["r²SCAN+rVV10 single point, 7 runs (12 atoms): from 7 s (5×5×5 k-mesh, light settings) to 20 s (5×5×5 k-mesh, spin-polarised, light settings) on 4 vCPUs, summing to 99 s.", "r²SCAN+rVV10 single point (12 atoms, 5×5×5 k-mesh, spin-polarised, light settings): 10 s on 16 vCPUs (AMD EPYC).", "r²SCAN+rVV10 single point, 3 runs (24 atoms, spin-polarised, light settings): from 3 s (4×4×4 k-mesh) to 4 s (64 k-points) on one H100 GPU, summing to 11 s.", "r²SCAN+rVV10 relaxation, 2 runs (12 atoms, 108 k-points, spin-polarised, 5 steps): 36 to 48 s each on 4 vCPUs.", "r²SCAN+rVV10 single point with band energies (12 atoms, 128 k-points, bands at 58 k-points): 21 s on 4 vCPUs (AMD EPYC 9R45).", "r²SCAN+rVV10 single point with density of states (12 atoms, 54 k-points, 432-point k-mesh for the density of states): 10 s on 4 vCPUs (Intel Xeon 6975P-C).", "r²SCAN+rVV10+SOC single point with density of states (12 atoms, 54 k-points, 432-point k-mesh for the density of states): 46 s on 4 vCPUs (AMD EPYC 9R45).", "Together these used 20 vCPU-minutes and 11 s of an H100."]}}